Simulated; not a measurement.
{"formula": "BaSi(PO4)2", "space_group": "C2/m", "property": "point defect", "of": {"defect": "interstitial H"}, "method": {"name": "DD-RSH-CAM supercell at one k-point, with the atoms held where r²SCAN left them after a search in PBEsol, and corrected for its size", "program": "VASP 6.6.1, with our DFT code for the band gap and the permittivities, and pydefect 0.10.1 for the correction", "known_error": "Hydrogen's levels were 0.13 eV from measured ones on average in eight semiconductors, though in wide gaps it came out deep where a shallow state is also seen."}, "notes": ["Charges from +1 to −1 were calculated, in a supercell of 96 atoms whose images lie 10.5 Å apart. There, at one mean-value k-point, away from Γ, VASP relaxed eleven defect structures with PBEsol, and then, with r²SCAN, the best at each charge that the defect held. A relaxation stops, often at its first step in the second functional, once it is predicted to gain under 4 meV more in the first or 8 meV in the second, and that gain is counted. One that runs out of steps may have up to 50 meV left. The size correction (after Kumagai and Oba) uses a static permittivity of 7.1 to 9.3 by axis.", "Only its likeliest places were calculated, so a lower one may have been missed. Only the nearest neighbours are listed, so longer bonds may be left out.", "In our tests on nine oxides of Zn, Cd or main-group metals, DD-RSH-CAM's gap was always wider than the measured one, by 0.7 eV on average. So this gap may be too wide, and levels may lie nearer one edge or both than is given.", "The remaining notes are on the crystal's structure and ground state.", "The gap in r²SCAN is typically 20 to 30% too narrow, by our tests."], "caution": "Some of these results are doubtful; see the notes after them.", "structure": {"cell": {"a": 7.902, "b": 4.974, "c": 7.658, "beta": 94.73}, "sites": [["Ba", "2a", 0, 0, 0], ["Si", "2c", 0, 0, 0.5], ["P", "4i", 0.3658, 0, 0.6909], ["O", "4i", 0.2171, 0, 0.5524], ["O", "4i", 0.3203, 0, 0.8793], ["O", "8j", 0.0233, 0.2478, 0.3348]], "relaxed_in": "r²SCAN", "starting_structure": "a calculated one from the Open Quantum Materials Database"}, "values": {"host_band_gap_eV": 9.9, "stable_charges": [1, -1], "transition_levels": [{"charges": "+1/-1", "above_valence_band_eV": 6.37, "below_conduction_band_eV": 3.54}]}, "ground_state": {"method": "r²SCAN", "program": "our DFT code", "energy_above_hull_meV_per_atom": 0, "magnetic_order": "none"}, "notes_on_the_results": {"notes": ["VASP then ran DD-RSH-CAM on three of the defect's structures and on the perfect cell, with the atoms held. Those are the states that were stable in r²SCAN or might become so, and the hybrid hasn't tested any other charge. The valence-band top is the perfect cell's highest level, moved by r²SCAN's step from its k-point to the true top, and the gap of 9.9 eV is DD-RSH-CAM's by our DFT code. DD-RSH-CAM's share of exact exchange falls from 100% at short range to 37% at long range, which is the inverse of the crystal's electronic permittivity, and is half way between at 0.3 Å.", "As the Fermi level rises through the gap, the defect's charge goes from +1 to −1. (+1/−1) lies 6.37 eV above the valence-band top and 3.54 eV below the conduction-band bottom. It takes more than one electron at once (negative U), and there the charge 0 lies 0.29 eV higher.", "Counting from the valence-band top, the study from r²SCAN's energies, in HSE06's gap of 7.4 eV, has (+1/−1) at 4.45 eV. That puts (+1/−1) 2.95 eV below HSE06's conduction-band bottom.", "At a charge of +1, it has 2 O at 1.18 to 1.22 Å. At a charge of −1, it has 1 P at 1.48 Å.", "At a charge of +1, DD-RSH-CAM leaves a force of 0.8 eV/Å, net of any in the perfect cell, on an atom, so that state might gain up to some tenths of an eV by relaxing."]}, "run_times": {"this_property": ["Our DFT code, r²SCAN DFPT permittivity and Born charges with their ground state (12 atoms, 64 k-points, further k-points of its own for the field's response): 9 s on 16 vCPUs (AMD EPYC).", "Our DFT code, RPA@r²SCAN dielectric matrix at one q-point with its ground state (12 atoms, 3 k-points, 1,346 empty bands, 150 eV screening cutoff): 17 s on 16 vCPUs (AMD EPYC).", "Our DFT code, DD-RSH-CAM single point (12 atoms, 36 k-points): 27 s on 16 vCPUs (AMD EPYC).", "Our DFT code, DD-RSH-CAM's screened stand-in single point with band energies (12 atoms, 36 k-points, bands at 2 k-points): 41 s on 16 vCPUs (AMD EPYC).", "Our DFT code, r²SCAN single point (12 atoms, 64 k-points): 7 s on 4 vCPUs (AMD EPYC).", "Our DFT code, HSE06 single point with band energies (12 atoms, 36 k-points, bands at 2 k-points): 30 s on 16 vCPUs (AMD EPYC).", "Our DFT code, r²SCAN single point with band energies (12 atoms, 147 k-points, bands at 4 k-points): 12 s on 4 vCPUs (AMD EPYC).", "Our DFT code, r²SCAN DFPT Γ-point phonons, permittivity and Born charges with their ground state (12 atoms, 64 k-points, further k-points of its own for the field's response): 18 s on 16 vCPUs (AMD EPYC).", "pydefect, finite-size charge corrections, 13 runs: 2 to 3 s each on 4 vCPUs (AMD EPYC), summing to 37 s.", "Its runs, timed or not, include those on the perfect crystal, and the semilocal search for the defect's structures."]}}